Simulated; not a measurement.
{"formula": "Y5Hf", "space_group": "Cmmm", "property": "relaxed structure and formation energy", "method": {"name": "r²SCAN", "program": "dft", "known_error": "On alloys and other crystals with few anions or none in our tests, it missed measured formation enthalpies by 0.05 eV per atom and volumes by 1.5% on average. Its competing phases and elements may have used any of our builds. Put on one zero, their energies agreed within 0.13 meV per atom in nine of ten, but about one magnetic run in fifty ended in another state."}, "notes": ["A learned potential took the relaxation's first steps, and DFT finished it. No distortion of lower symmetry was looked for, except any that an order of spins or orbitals brings, so the crystal may be unstable against one.", "The values with spin–orbit coupling rest on a further run, with no atom moved and the spins started along c. All the others leave it out.", "The hull is built from a list of measured and predicted phases of these elements, in the same method. Most of those were relaxed by a learned potential and then loosely by DFT, which in a few left the potential's cell as it was.", "In our tests the cohesive energies of 22 transition metals missed by 0.4 eV per atom on average, and a compound carries its elements' errors in proportion.", "The states at the Fermi level are averaged over about 0.1 eV.", "A label such as Y1 counts that element's sites, in the structure's order.", "The formation energy is relative to hcp Y (ferromagnetic in r²SCAN, unlike the real metal; the moments lower that metal by about 40 meV per Y atom) and hcp Hf.", "Our list of phases has no other structure of this formula, so none was compared.", "r²SCAN can give a metal moments that are too large, or that the real one lacks, and can choose the wrong order."], "caution": "Some of these results are doubtful; see the notes after them.", "structure": {"cell": {"a": 4.969, "b": 14.978, "c": 4.991}, "sites": [["Y", "2a", 0, 0, 0], ["Y", "4i", 0, 0.3407, 0], ["Y", "4j", 0, 0.1581, 0.5], ["Hf", "2c", 0.5, 0, 0.5]], "relaxed_in": "r²SCAN", "before_relaxation": {"source": "a calculated one from the Alexandria database", "space_group": "Cmmm", "cell": {"a": 4.921, "b": 14.808, "c": 4.955}, "sites": [["Y", "2a", 0, 0, 0], ["Y", "4i", 0, 0.34, 0], ["Y", "4j", 0, 0.1588, 0.5], ["Hf", "2c", 0.5, 0, 0.5]]}}, "values": {"formation_energy_eV_per_atom": 0.162, "energy_above_hull_meV_per_atom": 162, "cohesive_energy_eV_per_atom": 4.33, "band_gap_eV": 0.0, "states_at_fermi_level_per_eV_per_atom": 1.18, "unenhanced_sommerfeld_coefficient_mJ_per_K2_per_mol_of_atoms": 2.78, "density_g_per_cm3": 5.57, "volume_Å3_per_atom": 30.96, "magnetic_order": "ferromagnetic", "kind_of_order_is_decided_in_this_method": false, "net_moment_μB_per_formula_unit": 0.53, "formation_energy_with_spin_orbit_eV_per_atom": 0.16, "band_gap_with_spin_orbit_eV": 0.0, "states_at_fermi_level_with_spin_orbit_per_eV_per_atom": 1.2, "dimensions_of_bonding": 3, "is_polar": false, "nearest_neighbours_Å": {"Y–Hf": 3.43, "Y–Y": 3.44}, "neighbours": {"Y1": "8 Y at 3.44 Å and 4 Hf at 3.52 Å [cuboctahedron]", "Y2": "10 Y at 3.44 to 3.70 Å and 2 Hf at 3.45 Å [cuboctahedron]", "Y3": "2 Hf at 3.43 Å and 10 Y at 3.44 to 3.71 Å [cuboctahedron]", "Hf": "12 Y (4 at 3.43, 4 at 3.45 and 4 at 3.52 Å) [cuboctahedron]"}, "lowest_mixture_of_other_formulas": [{"formula": "Y", "share_of_atoms": 0.833}, {"formula": "Hf", "share_of_atoms": 0.167}], "energy_above_that_mixture_meV_per_atom": 162}, "notes_on_the_results": {"notes": ["The magnetic order is undecided, since the lowest states are too close to rank with confidence."]}, "run_times": {"relaxation_and_ground_state": ["The learned potential PET-MAD, first guess at the structure, which DFT may not use (6 atoms): 16 s on 4 vCPUs (AMD EPYC).", "r²SCAN single point, 7 runs: from 7 s (6 atoms, 200 k-points, light settings) to 82 s (12 atoms, 100 k-points, spin-polarised, light settings) on 4 vCPUs, summing to 4.5 min.", "r²SCAN single point, 5 runs (spin-polarised): from 19 s (12 atoms, 96 k-points, light settings) to 3.3 min (24 atoms, 160 k-points) on 16 vCPUs, summing to 5.1 min.", "r²SCAN relaxation, 2 runs (spin-polarised): 16 s (6 atoms, 216 k-points, 5 steps) and 81 s (24 atoms, 54 k-points, 6 steps) on 16 vCPUs (AMD EPYC).", "r²SCAN single point (12 atoms, 96 k-points, spin-polarised, light settings): 2.1 min on 4 vCPUs (Intel Xeon).", "r²SCAN single point (12 atoms, 96 k-points, spin-polarised, light settings): 37 s on 16 vCPUs (AMD EPYC).", "r²SCAN single point with band energies (6 atoms, 640 k-points, bands at 238 k-points, spin-polarised): 34 s on 16 vCPUs (Intel Xeon).", "r²SCAN single point with density of states (6 atoms, 100 k-points, 800-point k-mesh for the density of states, spin-polarised): 12 s on 16 vCPUs (AMD EPYC).", "r²SCAN+SOC single point with density of states (6 atoms, 100 k-points, 800-point k-mesh for the density of states): 20 s on 16 vCPUs (AMD EPYC).", "Together these used 2.7 vCPU-hours."]}}